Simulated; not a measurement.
{"formula": "CsNa8B21O36", "space_group": "I-4", "property": "point defect", "of": {"defect": "Mg on Na's site", "site": ["Na", "8g", 0.1025, 0.3925, 0.9528]}, "method": {"name": "HSE06 supercell at one k-point, with the atoms held where r²SCAN left them after a search in PBEsol, and corrected for its size", "program": "VASP 6.6.1, with our DFT code for the band gap and the permittivities, and pydefect 0.10.1 for the correction"}, "notes": ["This Mg has its usual valence at a charge of +1, so at −1 the last electrons may be trapped on the host's atoms beside it, or lie in its own 3s shell. Only the nearest neighbours are listed, so longer bonds may be left out.", "The remaining notes are on the crystal's structure and ground state.", "The gap in r²SCAN is typically 20 to 30% too narrow, by our tests."], "caution": "Some of these results are doubtful; see the notes after them.", "values": {"host_band_gap_eV": 6.55, "stable_charges": null, "transition_levels": [{"charges": "+1/-1", "above_valence_band_eV": null, "below_conduction_band_eV": null}]}, "structure": {"cell": {"a": 15.045, "c": 6.599}, "sites": [["Cs", "2a", 0, 0, 0], ["Na", "8g", 0.1025, 0.3925, 0.9528], ["Na", "8g", 0.1734, 0.2119, 0.262], ["B", "2c", 0, 0.5, 0.25], ["B", "8g", 0.0177, 0.7851, 0.4811], ["B", "8g", 0.0463, 0.7374, 0.8413], ["B", "8g", 0.0878, 0.6135, 0.0722], ["B", "8g", 0.1044, 0.2131, 0.7226], ["B", "8g", 0.1182, 0.7688, 0.1728], ["O", "8g", 0.0258, 0.4225, 0.3735], ["O", "8g", 0.0414, 0.8021, 0.2892], ["O", "8g", 0.0501, 0.2436, 0.8709], ["O", "8g", 0.0559, 0.6407, 0.8878], ["O", "8g", 0.0708, 0.1952, 0.5305], ["O", "8g", 0.0722, 0.7503, 0.626], ["O", "8g", 0.1034, 0.7909, 0.9629], ["O", "8g", 0.1286, 0.6708, 0.2031], ["O", "8g", 0.193, 0.2024, 0.7541]], "relaxed_in": "r²SCAN", "starting_structure": "a calculated one from the Open Quantum Materials Database"}, "ground_state": {"method": "r²SCAN", "program": "our DFT code", "energy_above_hull_meV_per_atom": 0, "magnetic_order": "none"}, "notes_on_the_results": {"notes": ["Charges from +1 to −1 were calculated, in a supercell of 132 atoms whose images lie 11.1 Å apart. There, at one mean-value k-point, away from Γ, VASP relaxed 13 defect structures with PBEsol, and then, with r²SCAN, the best at each charge that the defect held. A relaxation stops, often at its first step in the second functional, once it is predicted to gain under 4 meV more in the first or 8 meV in the second, and that gain is counted. One that runs out of steps may have up to 50 meV left. The size correction (after Kumagai and Oba) uses a static permittivity of 7.7 to 8.4 by axis. Of two sites it is on the one that is lowest at a charge of +1, by 0.06 eV in PBEsol. Its other charges were started only there, and on another site its levels may differ.", "VASP then ran HSE06 on three of the defect's structures and on the perfect cell, with the atoms held. Those are the states that were stable in r²SCAN or might become so, and the hybrid hasn't tested any other charge. The valence-band top is the perfect cell's highest level, moved by r²SCAN's step from its k-point to the true top, and the gap of 6.6 eV is HSE06's by our DFT code.", "As the Fermi level rises through the gap, the defect's charge seems to go from +1 to −1. (+1/−1) isn't settled: at a charge of 0, the study in r²SCAN, with self-interaction taken out, traps its electron, and the hybrid binds it less than that study does, and by under 0.6 eV if at all, on a structure from that study. Whatever that state's energy, the charges +1 and −1 cross 6.08 eV above the valence-band top and 0.48 eV below the conduction-band bottom, so the donor level is at least that deep. The charge of −1 may not be stable at all, since the state at a charge of 0 may lie lower.", "Counting from the valence-band top, the study from r²SCAN's energies, in the same gap, has (+1/0) at 5.08 eV. That study's energy at a charge of 0 isn't plain r²SCAN's, whose self-interaction tends to spread a carrier. The trapped electron's energy is taken from its orbital, as calculated in the same structure without that carrier.", "At a charge of +1, it has 6 O at 2.08 to 2.41 Å, where Na had 6 O at 2.34 to 2.51 Å. At a charge of −1, it has 4 O at 2.13 to 2.50 Å and 1 B at 2.40 Å, where Na had 6 O at 2.34 to 2.51 Å (of which 2 O are now 2.90 to 3.06 Å away), and lies 0.6 Å off the site, and one Na atom has moved 0.7 Å towards the defect's site.", "With self-interaction taken out, the study in r²SCAN traps an electron 1.47 eV from the conduction-band bottom, at a charge of 0. Methods can differ by half an eV or more on such a carrier, even on one structure.", "These further numbers aren't settled. A state at a charge of 0 isn't counted, since a carrier is bound less than in r²SCAN with its self-interaction taken out. If it is counted, then by HSE06's own states, at +1, 0 and −1, the metastable (+1/0) lies 0.34 eV below the conduction-band bottom.", "No starting structure put a second electron into the first one's distortion, so a state with two may lie lower than any here, which would deepen its level or add one.", "HSE06 often makes so wide a gap too narrow, by a few tenths of an eV or, in the widest, by over 2 eV, so levels may lie further from one edge or both than is given, and one just inside the true gap may be missed."], "on_the_method": {"known_error": "Twenty donors' levels were 0.13 eV from measured ones on average, but the eight deeper than 0.1 eV were 0.3 off and the worst 1.2."}}, "run_times": {"this_property": ["Our DFT code, r²SCAN single point (66 atoms, 24 k-points): 8 s on 16 vCPUs (AMD EPYC).", "Our DFT code, HSE06 single point (66 atoms, 3×3×3 k-mesh): 4.5 min on 32 vCPUs (Intel Xeon).", "Our DFT code, r²SCAN single point with band energies (66 atoms, 24 k-points, bands at 4 k-points): 14 s on 16 vCPUs (AMD EPYC).", "Our DFT code, r²SCAN DFPT Γ-point phonons, permittivity and Born charges with their ground state (66 atoms, 24 k-points): 1.9 h on 16 vCPUs (AMD EPYC).", "pydefect, finite-size charge corrections, 20 runs: 2 to 6 s each on 4 vCPUs, summing to 64 s.", "Its runs, timed or not, include those on the perfect crystal, and the semilocal search for the defect's structures."]}}